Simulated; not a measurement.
{"step": "SiC(CH3)(NCH3)2* → Me-amd* + Si*", "abbreviations": {"Me-amd": "N,N'-dimethylacetamidinate, C4H9N2"}, "face": "Ni(111)", "about": "Part of a network of reactions for the thermal atomic layer deposition of Ni on itself. The slab was cut from the crystal at rev-vdW-DF2's lattice (a = 3.497 Å), and is 6.1 Å thick, with its lowest 50% of atoms held. It's a magnet in rev-vdW-DF2, with up to 0.7 μB on an atom, and the learned potentials that proposed its structures take no spin. In rev-vdW-DF2's tests of this slab with Cl, CO and an adatom, a finer k-mesh than the energies' moved an energy of adsorption by up to 0.01 eV (0.8%), a wider cell (where the site was the same) by 0.007 eV (0.4%), and more held layers by 0.01 eV (0.6%), where the percentages are of those energies' mean size. r²SCAN+rVV10 makes the clean slab a stronger magnet than rev-vdW-DF2 does (0.81 μB an atom against 0.65), and can stand apart on it: counted from CH₄ and H₂, it puts a C atom 0.48 eV higher, against at most 0.13 on the pure metals without spin.", "method": "Plane-wave PAW DFT in our DFT code. rev-vdW-DF2 made the structures and vibrations, from starts that learned potentials proposed, and r²SCAN+rVV10, optB88-vdW and RPBE are single points on those structures. optB88-vdW is close kin to rev-vdW-DF2, so their agreement shows little, and RPBE has no dispersion, so it binds large fragments too weakly. A star marks what is adsorbed. Each fragment is alone in its cell on a clean face, where a film that grows is crowded and rough. Energies are electronic, with no zero-point energy unless they say so. The slab is Ni64, with its lowest 32 atoms held, in a cell of 0.85 nm² by 22.5 Å, with a dipole correction. Its k-mesh is 2×2 shifted for structures and 3×3 shifted for energies, which are extrapolated from a Gaussian smearing of 0.2 eV. Each energy had a search for lower electronic states. rev-vdW-DF2's also tested for a magnet, and the other methods have spin only where it found one. Wavenumbers are with the slab held still, so by the reduced mass the stretch of a bond to one of its atoms is too low, by up to about half where that atom is much the lighter. Reactants and products are each at their lowest found, and apart, from runs that aren't among those timed here. Atoms count as bonded within 1.22 times the sum of their covalent radii plus 0.1 Å, and hollows of different stacking aren't told apart.", "search": "The learned potential PET-MAD began 18 scans and 40 guesses with the bonds half made, and refined the lowest, which it also tried at 24 other places. Another learned potential climbed from 32 copies of the lowest tops. DFT tried 3 of the lowest paths, and a lower one may exist. Moves between sites and conformers are taken to be faster than the step. One calculator jumped between all these structures, which is the likely cause of any warning on its trajectory's energy.", "known_errors": ["Against 15 barriers of small molecules on Ru, Rh, Ir and NiAl, derived from measurements (three are those of functionals that match molecular beams, one of them RPBE), the mean absolute error was 0.41 eV (46% of the mean size) in rev-vdW-DF2, 0.50 (55%) in r²SCAN+rVV10, 0.35 (39%) in optB88-vdW and 0.16 (18%) in RPBE. On average rev-vdW-DF2 put the 7 from the gas 0.56 eV (77%) too low, the 5 splittings on the surface 0.29 eV (31%) too low and the 3 recombinations 0.28 eV (22%) too high. In rev-vdW-DF2, 29 differences between them of over 0.2 eV (0.87 on average) were 58% off, and 86% had the right sign. So rev-vdW-DF2 missed our pass mark (0.2 eV and 25%, with differences under 50% off and 85% right in sign). RPBE met it. Trends between faces are barely tested. No measured case had a halogen, a precursor or a large ligand, or was on Mo or a silicide.", "A random 162 steps were searched again on PET-MAD alone, about three times as hard and from another seed. In rev-vdW-DF2 its top was over 0.1 eV lower (about 14% of a typical barrier) in 24, and that much higher in 11. Only 10 of the lower ones were converged saddles that lead to the products, and those were at most 0.5 eV lower.", "As a test of the program alone, VASP made r²SCAN+rVV10 single points on the same structures for 1099 steps of smaller fragments without spin. Its barriers differed from our DFT code's by a mean 0.004 eV (0.6% of their mean size), and by at most 0.03."], "outcome": "The top is a saddle that was converged on DFT's forces, with a negative curvature along its mode. DFT relaxations from its two sides gave the structures before and after it. Those could stop at 0.05 eV/Å, so either may be a shelf and no true minimum.", "top_above_the_reactants_eV": {"rev-vdW-DF2": 0.08, "r²SCAN+rVV10": 0.05, "optB88-vdW": 0.11, "RPBE": 0.17, "range": "0.12 eV, 117% of their mean size (0.06 eV without RPBE)"}, "reaction_energy_eV": {"rev-vdW-DF2": -1.57, "r²SCAN+rVV10": -1.74, "optB88-vdW": -1.63, "RPBE": -1.74, "range": "0.17 eV, 10% of their mean size (0.17 eV without RPBE)", "signs": "agree"}, "rates": {"about": "By transition-state theory, at kT/h over the highest in free energy of the top and the two sides, with no tunnelling, diffusion or count of equivalent paths. Where two fragments meet, a constant is per site, and is to be multiplied by both coverages. The adsorbate's atoms vibrate harmonically on a rigid slab, with imaginary modes and those under 50 cm⁻¹ raised to that, which understates the entropy of what is loosely bound.", "°C": [200, 300, 400], "forward": {"rev-vdW-DF2_zero_point_change_to_the_top_eV": -0.02, "rev-vdW-DF2_prefactor_over_the_top_at_300_°C_per_s": "5.5e+12", "log10_rate_constant_per_s": {"rev-vdW-DF2": [12.1, 12.2, 12.3], "r²SCAN+rVV10": [12.4, 12.5, 12.6], "optB88-vdW": [11.8, 12.0, 12.1], "RPBE": [11.1, 11.4, 11.6], "range": [1.3, 1.1, 1.0], "range_without_RPBE": [0.6, 0.5, 0.5]}}, "backward": {"rev-vdW-DF2_zero_point_change_to_the_top_eV": -0.06, "rev-vdW-DF2_prefactor_over_the_top_at_300_°C_per_s": "3.4e+11", "log10_rate_constant_per_s": {"rev-vdW-DF2": [-5.5, -2.5, -0.4], "r²SCAN+rVV10": [-6.9, -3.7, -1.4], "optB88-vdW": [-6.4, -3.3, -1.0], "RPBE": [-8.3, -4.8, -2.4], "range": [2.8, 2.3, 2.0], "range_without_RPBE": [1.4, 1.2, 1.0]}}}, "in_rev-vdW-DF2": {"apart": {"SiC(CH3)(NCH3)2*": "N to 2 Ni (×2); Si to 3 Ni", "Me-amd*": "N to 1 Ni; N to 2 Ni", "Si*": "Si to 3 Ni"}, "along_the_path": {"before": {"eV_against_the_top_on_the_structures_mesh": -0.07, "parting_C6–Si11_Å": 2.06, "bonded": "N to 2 Ni (×2); Si to 3 Ni"}, "top": {"eV_against_the_top_on_the_structures_mesh": 0.0, "parting_C6–Si11_Å": 2.29, "bonded": "N to 2 Ni (×2); Si to 3 Ni"}, "after": {"eV_against_the_top_on_the_structures_mesh": -0.92, "parting_C6–Si11_Å": 3.84, "bonded": "N to 2 Ni (×2); C to 1 Ni; Si to 3 Ni"}}, "at_the_top": {"bonds_to_the_slab_Å": {"N5–Ni(s)": [1.91, 2.02], "Si11–Ni(s)": [2.21, 2.22, 2.22], "N12–Ni(s)": [1.91, 2.01]}, "own_bonds_Å": {"C1–N5": 1.48, "N5–C6": 1.47, "C6–C7": 1.53, "C6–Si11": 2.29, "C6–N12": 1.47, "N12–C13": 1.48}, "bader_charge_e": -0.19, "bader_charges_e": {"C1": 0.3, "N5": -0.95, "C6": 0.34, "C7": 0.01, "Si11": 0.62, "N12": -0.94, "C13": 0.29}, "work_function_eV": {"clean": 5.33, "with_it": 3.9}, "d_band_centre_of_the_bonded_atoms_when_clean_eV": -1.46, "moment_of_the_cell_μB": {"clean": 41.45, "with_it": 39.72}, "largest_move_of_a_slab_atom_Å": 0.33, "wavenumbers_cm-1": "86 96 105 137 162 190 214 242 247 261 266 324 337 339 348 388 476 525 579 724 785 965 978 1018 1032 1048 1058 1095 1106 1156 1343 1371 1381 1401 1406 1411 1420 1433 1443 2885 2890 2930 2949 2954 2965 2969 2995 3017", "structure_Å": "C1 0.00 0.00 2.72; H2 0.63 -0.69 3.30; H3 -0.65 0.56 3.42; H4 0.66 0.73 2.22; N5 -0.80 -0.71 1.71; C6 -1.62 -1.82 2.20; C7 -1.91 -1.84 3.71; H8 -2.60 -2.67 3.93; H9 -2.40 -0.91 4.02; H10 -1.00 -1.97 4.32; Si11 -3.76 -1.19 1.66; N12 -0.95 -3.03 1.69; C13 -0.20 -3.80 2.71; H14 -0.89 -4.27 3.43; H15 0.52 -3.17 3.25; H16 0.35 -4.61 2.20; Ni(s) 0.01 -1.92 0.31; Ni(s) -1.34 0.22 0.13; Ni(s) -2.58 -1.95 -0.07; Ni(s) -3.82 0.30 0.02; Ni(s) -5.07 -1.94 0.03; Ni(s) -1.36 -4.04 0.12"}}, "doubts": ["Some of these results are doubtful; see the notes after them."], "notes_on_the_results": {"doubts": ["On a rigid slab the saddle has no imaginary mode, so its lowest one is left out of the rates."]}, "run_times": ["a search for a fragment's poses with the learned potential PET-MAD (80 atoms): 1,213 s on 16 vCPUs (Intel Xeon).", "a search for a step's saddles with the learned potential PET-MAD (80 atoms): 781 s on 16 vCPUs (AMD EPYC).", "rev-vdW-DF2 search for a saddle and its ends in our DFT code, with the learned potential PET-MAD choosing the steps, 2 runs (80 atoms): 374 to 1,083 s each on 16 vCPUs (AMD EPYC).", "rev-vdW-DF2 relaxation of a slab in our DFT code (64 atoms): 78 s on 16 vCPUs (AMD EPYC).", "rev-vdW-DF2 single point on a slab in our DFT code, with a search for lower electronic states, 3 runs (64 to 80 atoms): 145 to 405 s each on 16 vCPUs (AMD EPYC, Intel Xeon).", "r²SCAN+rVV10 single point on a slab in our DFT code, with a search for lower electronic states, 2 runs (64 to 80 atoms): 439 to 550 s each on 16 vCPUs (AMD EPYC, Intel Xeon).", "optB88-vdW single point on a slab in our DFT code, with a search for lower electronic states, 2 runs (64 to 80 atoms): 158 to 167 s each on 16 vCPUs (AMD EPYC).", "RPBE single point on a slab in our DFT code, with a search for lower electronic states, 2 runs (64 to 80 atoms): 316 to 466 s each on 16 vCPUs (Intel Xeon).", "searches for saddles and their ends with a learned potential, and not DFT (80 atoms): 27 s on one shared H100.", "rev-vdW-DF2 force constants of an adsorbate by finite differences in our DFT code, 3 runs (80 atoms): 1,562 to 2,190 s each on 16 vCPUs (AMD EPYC, Intel Xeon)."]}